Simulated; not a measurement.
{"formula": "Li2ZnGe", "space_group": "F-43m", "property": "the gap and the moments in a hybrid functional", "method": {"name": "a hybrid functional, starting from the crystal as relaxed in r²SCAN", "program": "dft", "settings": {"hybrid": "PBE0"}, "run_in": "PBE0", "as_run": ["The DFT code calculated the crystal as relaxed in r²SCAN, with no atom moved, in PBE0, which has 25% exact exchange at every range, with the rest of exchange and correlation from PBE."], "in_general": "Bands and any moments are made self-consistent in the hybrid from the ground state's magnetic order, with atoms held and without spin–orbit coupling. The less a crystal screens, the more exact exchange it needs. In our tests against 125 nonmagnetic solids' measured gaps, HSE06 was mostly nearer where PBE0 gave under 5 eV, which averaged 0.5 too wide. PBE0 was nearer above. Beyond 6.5 eV both fell short. The DFT code gives the levels and the moments, and our own scripts find the band edges among them."}, "notes": ["The DFT code calculated the crystal as relaxed in r²SCAN, with no atom moved, in PBE0, which has 25% exact exchange at every range, with the rest of exchange and correlation from PBE."], "values": {"band_gap_by_PBE0_in_eV": 0.94}, "structure": {"cell": {"a": 6.099}, "sites": [["Li", "4a", 0, 0, 0], ["Li", "4c", 0.25, 0.25, 0.25], ["Zn", "4b", 0.5, 0.5, 0.5], ["Ge", "4d", 0.75, 0.75, 0.75]], "relaxed_in": "r²SCAN", "starting_structure": "a measured one from the Crystallography Open Database"}, "notes_on_the_results": {"notes": ["Band gap (PBE0): 0.94 eV, indirect, from Γ to X. The least direct gap is 1.86 eV, at Γ. r²SCAN's own gap is 0.29 eV, and its least direct gap is 0.97 eV."]}, "run_times": {"this_calculation": ["PBE0 single point (4 atoms, 7×7×7 k-mesh): 23 s on 16 vCPUs (AMD EPYC).", "PBE0 single point with band energies, 2 runs (4 atoms, 7×7×7 k-mesh): 12 s (bands at 3 k-points) and 22 s (bands at 2 k-points) on 16 vCPUs.", "Together these used 15 vCPU-minutes."]}}